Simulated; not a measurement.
{"formula": "BiInS", "space_group": "C2/m", "property": "Seebeck coefficient against doping and temperature", "of": {"carriers": "electrons"}, "method": {"name": "Boltzmann equation at a constant relaxation time, on HSE06's bands with spin–orbit coupling, as our own script fitted them to its levels and r²SCAN's", "program": "The DFT code and BoltzTraP2 26.3.1", "known_error": "In our tests on 16 doped crystals with gaps under 1 eV in r²SCAN, it missed 66 measured coefficients by 20 μV/K in the median, and nine in ten by under 70."}, "notes": ["BoltzTraP2 interpolated the bands from 555 k-points that symmetry leaves distinct, and misses further points near the edges by about 1 meV.", "The undoped values hang on the gap, and the coefficient above all on the assumption that electrons and holes have the same relaxation time. At 300 K they hold only for a perfect crystal, since a real one's defects can outnumber so few carriers.", "Each mass is that of one parabolic band with as many electrons and the same conductivity or Seebeck coefficient. Those are of the electrons alone, and count the undoped crystal's own among them.", "The values without an axis are for grains of all orientations side by side. In so low a symmetry the axes are the conductivity's principal ones, which are found anew at each doping and temperature.", "While one sign of carrier conducts, the coefficient depends on how the relaxation time changes with energy, and not on its length. The second set of values has scattering in proportion to the density of states, which in doped crystals missed measurements by more, nearly always falling short, and sometimes had the wrong sign.", "Doping only moves the Fermi level in the static crystal's bands, which is crude at 10²¹ per cm³. Phonon drag and polarons are left out, and whether the crystal can be so doped or so heated isn't calculated.", "The remaining notes are on the crystal's structure and ground state.", "The ground state's two gaps alone don't show whether spin–orbit coupling has inverted the bands.", "Without spin–orbit coupling, the gap in r²SCAN+rVV10 of a compound of Pb, Bi or Po can be far wider than the real one, as it is in PbTe and Bi₂Te₃.", "With spin–orbit coupling a gap in r²SCAN+rVV10 is usually too narrow, unless the bands are inverted, so it needn't be nearer the real one than the gap without."], "caution": "Some of these results are doubtful; see the notes after them.", "structure": {"cell": {"a": 12.484, "b": 4.084, "c": 7.803, "beta": 115.59}, "sites": [["Bi", "4i", 0.1512, 0, 0.4435], ["In", "4i", 0.1706, 0, 0.0924], ["S", "4i", 0.3873, 0, 0.1292]], "relaxed_in": "r²SCAN+rVV10", "starting_structure": "a calculated one from the Alexandria database"}, "values": {"net_doping_per_cm3": [1e+18, 1e+19, 1e+20, 1e+21], "seebeck_coefficient_microvolt_per_K": {"300 K": [-303, -134, -42, null], "600 K": [-300, -221, -83, null], "900 K": [-66, -223, -125, null]}, "seebeck_coefficient_with_scattering_by_density_of_states_microvolt_per_K": {"300 K": [-239, -76, -18, null], "600 K": [-305, -149, -34, null], "900 K": [-215, -187, -55, null]}, "seebeck_coefficient_by_axis_microvolt_per_K": {"best conducting": {"300 K": [-302, -133, -42, null], "600 K": [-233, -219, -84, null], "900 K": [66, -183, -126, null]}, "second": {"300 K": [-306, -137, -44, null], "600 K": [-366, -226, -84, null], "900 K": [-256, -264, -123, null]}, "third": {"300 K": [-302, -129, -36, null], "600 K": [-346, -209, -77, null], "900 K": [-221, -244, -126, null]}}, "conductivity_over_relaxation_time_1e18_per_ohm_m_s": {"300 K": [0.2, 1.8, 12, null], "600 K": [0.21, 1.5, 11, null], "900 K": [0.8, 1.5, 10, null]}, "conductivity_over_relaxation_time_by_axis_1e18_per_ohm_m_s": {"best conducting": {"300 K": [0.27, 2.4, 16, null], "600 K": [0.3, 2.1, 15, null], "900 K": [1.4, 2.1, 14, null]}, "second": {"300 K": [0.24, 2.2, 16, null], "600 K": [0.24, 1.9, 15, null], "900 K": [0.77, 1.8, 13, null]}, "third": {"300 K": [0.083, 0.74, 3.9, null], "600 K": [0.077, 0.6, 3.7, null], "900 K": [0.24, 0.54, 3.5, null]}}, "undoped_seebeck_coefficient_microvolt_per_K": {"300 K": -84, "600 K": -37, "900 K": -20}, "undoped_seebeck_coefficient_with_scattering_by_density_of_states_microvolt_per_K": {"300 K": -566, "600 K": -308, "900 K": -209}, "undoped_seebeck_coefficient_by_axis_microvolt_per_K": {"best conducting": {"300 K": 151, "600 K": 126, "900 K": 116}, "second": {"300 K": -360, "600 K": -270, "900 K": -237}, "third": {"300 K": -573, "600 K": -286, "900 K": -207}}, "undoped_conductivity_over_relaxation_time_1e18_per_ohm_m_s": {"300 K": 0.00083, "600 K": 0.12, "900 K": 0.77}, "undoped_conductivity_over_relaxation_time_by_axis_1e18_per_ohm_m_s": {"best conducting": {"300 K": 0.0014, "600 K": 0.21, "900 K": 1.4}, "second": {"300 K": 0.0008, "600 K": 0.11, "900 K": 0.69}, "third": {"300 K": 0.00024, "600 K": 0.035, "900 K": 0.22}}, "undoped_carriers_of_each_sign_per_cm3": {"300 K": 2400000000000000.0, "600 K": 4.4e+17, "900 K": 3.4e+18}, "fermi_level_above_the_conduction_band_bottom_eV": {"300 K": [-0.02, 0.06, 0.24, null], "600 K": [-0.11, 0.02, 0.23, null], "900 K": [-0.12, -0.04, 0.2, null]}, "conductivity_mass_in_electron_masses": {"300 K": [0.14, 0.16, 0.24, null], "600 K": [0.18, 0.19, 0.25, null], "900 K": [0.21, 0.22, 0.27, null]}, "seebeck_mass_in_electron_masses": {"300 K": [0.23, 0.24, 0.31, null], "600 K": [0.26, 0.27, 0.31, null], "900 K": [0.29, 0.3, 0.34, null]}, "highest_power_factor_over_relaxation_time_1e10_W_per_m_K2_s": {"300 K": 3.2, "600 K": 9.7, "900 K": 26}, "doping_at_that_power_factor_per_cm3": {"300 K": 1e+19, "600 K": 5e+20, "900 K": 6e+20}, "seebeck_coefficient_at_that_power_factor_microvolt_per_K": {"300 K": -125, "600 K": -55, "900 K": -84}, "with_a_coefficient_of_at_least_100_microvolt_per_K": {"highest_power_factor_over_relaxation_time_1e10_W_per_m_K2_s": {"600 K": 8.9, "900 K": 16}, "doping_at_that_power_factor_per_cm3": {"600 K": 4e+19, "900 K": 2e+20}, "seebeck_coefficient_at_that_power_factor_microvolt_per_K": {"600 K": -137, "900 K": -100}}, "gap_of_these_bands_eV": 0.41}, "ground_state": {"method": "r²SCAN+rVV10", "program": "dft", "energy_above_hull_meV_per_atom": 50, "magnetic_order": "none"}, "notes_on_the_results": {"notes": ["The bands are r²SCAN's, corrected by a fit to HSE06's own levels at 53 k-points. Near the edges the fit misses a point that is left out of it by about 2 meV, on average.", "The bands have a gap of 0.41 eV, against a gap of 0.31 eV in r²SCAN with spin–orbit coupling.", "Within 0.3 eV of their bottom, the conduction bands have minima at a point near k = (0.57, 0, 0.14) (2 valleys). Here k is in the reciprocal axes of the conventional cell. Valleys with a barrier of under 15 meV between them count as one.", "The undoped crystal's own electrons and holes change the coefficient by 10 μV/K or more up to 10¹⁸ per cm³ at 600 K and up to 10¹⁹ at 900 K, and the second set's often at heavier doping and lower temperature too. Those values hang on the gap, and on giving electrons and holes the same relaxation time.", "A null Seebeck coefficient at one doping is where the Fermi level would lie over 0.5 eV beyond the gap, which wasn't calculated.", "The highest power factor is sought among the dopings of 10¹⁷ to 10²¹ per cm³ that give the coefficient the carriers' own sign, and leave the Fermi level within 0.5 eV of the gap. At 600 and 900 K it is still rising at one of those limits. At 600 and 900 K its coefficient is under 100 μV/K in size, so the carriers' own conduction of heat would leave a poor thermoelectric.", "The remaining notes are on the crystal's structure and ground state.", "The crystal lies 50 meV per atom above another structure of this formula, one built by analogy with a form of BiInTe, in space group Pnma."]}, "run_times": {"this_property": ["r²SCAN single point (6 atoms, 60 k-points): 9 s on 4 vCPUs (Intel Xeon Platinum 8488C).", "r²SCAN single point (6 atoms, 240 k-points): 3 s on one H100 GPU.", "r²SCAN single point with band energies, 3 runs (6 atoms, 120 k-points): from 5 s (bands at 17 k-points) to 19 s (bands at 225 k-points) on 4 vCPUs, summing to 30 s.", "r²SCAN+SOC single point with band energies, 8 runs (6 atoms, 108 k-points): from 9 s (bands at 13 k-points) to 25 s (bands at 127 k-points) on 16 vCPUs (AMD EPYC), summing to 2.3 min.", "Gaussian-process model of a hybrid's correction to the bands, 3 runs: 1 to 2 s each on 4 vCPUs (AMD EPYC), summing to 4 s.", "HSE06+SOC single point with band energies, 2 runs (6 atoms, 36 k-points, light settings): 79 s (bands at 22 k-points) and 81 s (bands at 18 k-points) on 16 vCPUs (AMD EPYC).", "BoltzTraP2, band interpolation and Boltzmann transport (6 atoms, 4 bands, 555 irreducible k-points): 24 s on 4 vCPUs (AMD EPYC).", "BoltzTraP2, band interpolation and search for valleys (6 atoms, 4 bands, 555 irreducible k-points): 21 s on 4 vCPUs (AMD EPYC).", "Together these used 86 vCPU-minutes and 3 s of an H100."]}}